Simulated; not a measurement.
{"formula": "Y3Al5O12", "space_group": "Ia-3d", "property": "elastic stiffness", "method": {"name": "r²SCAN, from the stresses under strains of about 1% with the atoms relaxed, at 0 K", "program": "dft", "known_error": "In our tests of r²SCAN on semiconductors and insulators without moments, the bulk modulus was typically 6% from the measured one (167 crystals), and the shear modulus 4%, mostly too high (57)."}, "notes": ["The constants are the independent ones, in Voigt's notation.", "The first three moduli are a polycrystal's, as Hill's means of Reuss's and Voigt's bounds, and they give the sound speeds and the Debye temperature. The hydrostatic bulk modulus is a single crystal's, in the limit of zero pressure. The minimum conductivity is Cahill's estimate of what vibrations alone would carry in the same solid fully disordered, at high temperature, and isn't the crystal's.", "An elastically stable crystal can still have unstable vibrations.", "The remaining notes are on the crystal's structure and ground state.", "The gap in r²SCAN is typically 20 to 30% too narrow, by our tests."], "structure": {"cell": {"a": 12.01}, "sites": [["Y", "24c", 0.125, 0, 0.25], ["Al", "16a", 0, 0, 0], ["Al", "24d", 0.375, 0, 0.25], ["O", "96h", 0.0307, 0.0504, 0.6489]], "relaxed_in": "r²SCAN", "starting_structure": "a measured one from the Crystallography Open Database"}, "values": {"bulk_modulus_GPa": 187, "shear_modulus_GPa": 113, "young_modulus_GPa": 283, "poisson_ratio": 0.25, "elastically_stable": true, "elastic_constants_GPa": {"C11": 336, "C12": 113, "C44": 115}, "density_g_per_cm3": 4.55, "hydrostatic_bulk_modulus_GPa": 187, "bulk_modulus_bounds_GPa": [187, 187], "shear_modulus_bounds_GPa": [113, 113], "universal_anisotropy_index": 0.0, "bulk_over_shear_modulus": 1.65, "young_moduli_along_x_y_z_GPa": [279, 279, 279], "linear_compressibilities_along_x_y_z_per_TPa": [1.78, 1.78, 1.78], "longitudinal_sound_speed_km_per_s": 8.62, "transverse_sound_speed_km_per_s": 4.99, "mean_sound_speed_km_per_s": 5.54, "debye_temperature_K": 745, "minimum_lattice_thermal_conductivity_W_per_m_K": 2.1}, "measured": ["The measured bulk modulus is 185 GPa, at room temperature, on a single crystal (quoted by Santonocito et al., Scientific Reports, 2024).", "The measured isotropic shear modulus is 114 GPa, at room temperature, on a single crystal (quoted by Santonocito et al., Scientific Reports, 2024).", "The measured isotropic Young's modulus is 283 GPa, at room temperature, on a single crystal (quoted by Santonocito et al., Scientific Reports, 2024).", "The measured isotropic Poisson's ratio is 0.25, at room temperature, on a single crystal (quoted by Santonocito et al., Scientific Reports, 2024).", "The measured hardness is 16.7 GPa, a Vickers hardness, corrected for its variation with load, by microindentation, on the (111) face of a single crystal (Sirdeshmukh et al., Bulletin of Materials Science, 2001).", "The measured longitudinal speed of sound is 8.6 km/s, at room temperature, from the elastic constants, on a synthetic crystal (assessed by Anderson, American Mineralogist, 1966).", "The measured transverse speed of sound is 4.95 km/s, at room temperature, from the elastic constants, on a synthetic crystal (assessed by Anderson, American Mineralogist, 1966).", "The measured Debye temperature is 741 K (quoted by Tachibana et al., Journal of Physics: Condensed Matter, 2025).", "The measured elastic constants are C₁₁ = 334 GPa, C₁₂ = 111.2 GPa and C₄₄ = 115.1 GPa, at room temperature, on a single crystal (quoted by Santonocito et al., Scientific Reports, 2024).", "Crystals usually soften as they warm, so a modulus that is measured at room temperature tends to lie below the true one at 0 K.", "A hardness depends on the load, and on the sample's defects and grain size.", "Measured: C11 328.1 GPa (cubic, single crystal, 298 K).", "Measured: C11 328.1 GPa (single crystal).", "Measured: C11 333.5 GPa (garnet).", "Measured: C12 110.7 GPa (ultrasonic velocities).", "Measured: C12 111 GPa (single crystal).", "Measured: C12 111 GPa (single crystal, 300 K).", "Measured: C44 115 GPa (garnet, single crystal, 298 K).", "Measured: C44 115.1 GPa (295 K).", "Measured: Debye temperature 754 K (cubic, single crystal).", "Measured: Debye temperature 750 K (single crystal).", "Measured: Debye temperature 741 K (garnet, single crystal, from elastic constants, from measured elastic constants, Brillouin scattering).", "Measured: Poisson's ratio 0.25 (single crystal).", "Measured: Poisson's ratio 0.25 (garnet, single crystal, laser rod material).", "Measured: Young's modulus 283 GPa (garnet).", "Measured: Young's modulus 283.6 GPa (ceramic).", "Measured: Young's modulus 290 GPa (garnet, ceramic, slight Al excess, contains alumina inclusions).", "Measured: bulk modulus 185 GPa (garnet, single crystal).", "Measured: bulk modulus 180.3 GPa (garnet).", "Measured: density 4.56 g/cm³ (298 K, Ce-activated).", "Measured: density 4.57 g/cm³ (cubic, single crystal, synthetic).", "Measured: longitudinal speed of sound 8.6 km/s (garnet, single crystal).", "Measured: longitudinal speed of sound 8.56 km/s (garnet).", "Measured: shear modulus 114 GPa (garnet).", "Measured: shear modulus 115.7 GPa (ceramic).", "Measured: transverse speed of sound 4.94 km/s (garnet, 298 K, zero-pressure intercept of fit to high-pressure data, sideband fluorescence)."], "ground_state": {"method": "r²SCAN", "program": "dft", "energy_above_hull_meV_per_atom": 0, "magnetic_order": "none"}, "run_times": {"this_property": ["r²SCAN relaxation in a fixed cell for the elastic constants, 2 runs (80 atoms, 3×3×3 k-mesh): 2.1 min (5 steps) and 6.6 min (7 steps) on 16 vCPUs (Intel Xeon)."]}}